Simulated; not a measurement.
{"formula": "MgScZr2N4", "space_group": "Imma", "property": "relaxed structure and formation energy", "method": {"name": "r²SCAN", "program": "dft", "known_error": "On compounds other than oxides and halides in our tests, it missed measured formation enthalpies by 0.06 eV per atom and volumes by 1.6% on average. Its competing phases and elements may have used any of our builds. Put on one zero, their energies agreed within 0.13 meV per atom in nine of ten, but about one magnetic run in fifty ended in another state."}, "notes": ["A learned potential took the relaxation's first steps, and DFT finished it. No distortion of lower symmetry was looked for, except any that an order of spins or orbitals brings, so the crystal may be unstable against one.", "The hull is built from a list of measured and predicted phases of these elements, in the same method. Most of those were relaxed by a learned potential and then loosely by DFT, which in a few left the potential's cell as it was.", "In our tests the cohesive energies of 22 transition metals missed by 0.4 eV per atom on average, and a compound carries its elements' errors in proportion.", "The states at the Fermi level are averaged over about 0.1 eV.", "A label such as Zr1 counts that element's sites, in the structure's order.", "Our list of phases has no other structure of this formula, so none was compared."], "structure": {"cell": {"a": 6.386, "b": 6.409, "c": 9.051}, "sites": [["Mg", "4a", 0, 0, 0], ["Sc", "4c", 0.25, 0.25, 0.25], ["Zr", "4b", 0, 0, 0.5], ["Zr", "4d", 0.25, 0.25, 0.75], ["N", "8h", 0, -0.001, 0.2515], ["N", "8i", 0.2451, 0.25, 0.5014]], "relaxed_in": "r²SCAN", "before_relaxation": {"source": "a calculated one from the Alexandria database", "space_group": "Imma", "cell": {"a": 6.423, "b": 6.448, "c": 9.104}, "sites": [["Mg", "4a", 0, 0, 0], ["Sc", "4c", 0.25, 0.25, 0.25], ["Zr", "4b", 0, 0, 0.5], ["Zr", "4d", 0.25, 0.25, 0.75], ["N", "8h", 0, 0.0001, 0.2508], ["N", "8i", 0.2461, 0.25, 0.5007]]}}, "values": {"formation_energy_eV_per_atom": -1.844, "energy_above_hull_meV_per_atom": 17, "cohesive_energy_eV_per_atom": 6.38, "band_gap_eV": 0.0, "states_at_fermi_level_per_eV_per_atom": 0.15, "unenhanced_sommerfeld_coefficient_mJ_per_K2_per_mol_of_atoms": 0.36, "density_g_per_cm3": 5.52, "volume_Å3_per_atom": 11.58, "magnetic_order": "none", "dimensions_of_bonding": 3, "is_polar": false, "nearest_neighbours_Å": {"Zr–N": 2.24, "Sc–N": 2.27, "Mg–N": 2.28}, "neighbours": {"Mg": "6 N at 2.28 Å [MgN₆ octahedron]", "Sc": "6 N (4 at 2.27 and 2 at 2.28 Å), 2 Sc at 3.19 Å, 4 Mg at 3.20 Å and 6 Zr at 3.20 Å [ScN₆ octahedron]", "Zr1": "6 N (4 at 2.24 and 2 at 2.25 Å), 2 Mg at 3.19 Å, 4 Sc at 3.20 Å and 6 Zr at 3.20 Å [ZrN₆ octahedron]", "Zr2": "6 N (2 at 2.25 and 4 at 2.26 Å), 6 Zr (2 at 3.19 and 4 at 3.20 Å), 4 Mg at 3.20 Å and 2 Sc at 3.20 Å [ZrN₆ octahedron]", "N1": "3 Zr (1 at 2.25 and 2 at 2.26 Å), 2 Sc at 2.27 Å and 1 Mg at 2.28 Å", "N2": "3 Zr (2 at 2.24 and 1 at 2.25 Å), 1 Sc at 2.28 Å and 2 Mg at 2.28 Å"}, "shortest_distances_of_other_pairs_Å": {"Mg–Mg": 3.2}, "lowest_mixture_of_other_formulas": [{"formula": "MgZr3N4", "space_group": "Pm-3m", "share_of_atoms": 0.333, "formation_energy_eV_per_atom": -1.813, "structure_is_from": "our own calculations"}, {"formula": "MgZrN2", "space_group": "I4_1/amd", "share_of_atoms": 0.333, "formation_energy_eV_per_atom": -1.609, "structure_is_from": "the Materials Project"}, {"formula": "Sc3ZrN4", "space_group": "Cmmm", "share_of_atoms": 0.333, "formation_energy_eV_per_atom": -2.163, "structure_is_from": "Alexandria"}], "energy_above_that_mixture_meV_per_atom": 17}, "notes_on_the_results": {"notes": ["Through its 6 N, Mg shares edges with 2 Mg, 4 Sc and 6 Zr, and corners with 6 Zr. Through its 6 N, Sc shares edges with 4 Mg, 2 Sc and 6 Zr, and corners with 6 Zr. Through its 6 N, Zr1 shares edges with 2 Mg, 4 Sc and 6 Zr, and corners with 6 Mg. Through its 6 N, Zr2 shares edges with 4 Mg, 2 Sc and 6 Zr, and corners with 6 Sc.", "The formation energy is relative to hcp Mg, hcp Sc (ferromagnetic in r²SCAN, unlike the real metal; the moments lower that metal by about 40 meV per Sc atom), ω-Zr (lower in r²SCAN than its usual form) and N₂ molecules.", "No lower state came from starting with parallel spins."]}, "run_times": {"relaxation_and_ground_state": ["The learned potential PET-MAD, first guess at the structure, which DFT may not use (16 atoms): 14 s on 4 vCPUs (AMD EPYC).", "r²SCAN single point, 2 runs (16 atoms): 10 s (192 k-points, light settings) and 18 s (48 k-points, spin-polarised) on 4 vCPUs (AMD EPYC).", "r²SCAN single point, 3 runs (16 atoms): from 7 s (192 k-points, spin-polarised, light settings) to 14 s (8×8×8 k-mesh) on 16 vCPUs (AMD EPYC), summing to 29 s.", "r²SCAN relaxation (16 atoms, 192 k-points, 5 steps): 9 s on 16 vCPUs (AMD EPYC).", "r²SCAN single point with band energies (16 atoms, 6×6×6 k-mesh, bands at 188 k-points): 10 s on 16 vCPUs (AMD EPYC).", "Together these used 16 vCPU-minutes."]}}